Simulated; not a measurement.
{"formula": "Ba6Te5Se", "space_group": "C2/m", "property": "band gap under pressure", "method": {"name": "r²SCAN+rVV10, from cells of slightly less and more volume with the shape and atoms relaxed, at 0 K", "program": "dft", "known_error": "In our tests of r²SCAN on nine mostly stiff crystals without moments, the gap's dE/d ln V was on average 1.0 eV from the measured one and its dE/dP 7 meV per GPa, though a soft crystal's error per GPa can be many times that."}, "notes": ["The slopes leave out spin–orbit coupling, which can change them.", "The remaining notes are on the crystal's structure and ground state.", "The gap in r²SCAN+rVV10 is typically 20 to 30% too narrow, by our tests.", "With spin–orbit coupling a gap in r²SCAN+rVV10 is usually too narrow, so it needn't be nearer the real one than the gap without."], "structure": {"cell": {"a": 8.513, "b": 14.741, "c": 8.51, "beta": 109.49}, "sites": [["Ba", "4i", 0.2583, 0, 0.745], ["Ba", "8j", 0.2434, 0.3381, 0.7448], ["Te", "2a", 0, 0, 0], ["Te", "4g", 0, 0.3308, 0], ["Te", "4h", 0, 0.1664, 0.5], ["Se", "2d", 0, 0.5, 0.5]], "relaxed_in": "r²SCAN+rVV10", "starting_structure": "a calculated one from the Alexandria database"}, "values": {"gap_slope_with_pressure_meV_per_GPa": -58.7, "gap_slope_with_log_volume_eV": 1.96, "least_direct_gap_slope_with_log_volume_eV": 1.8, "hydrostatic_bulk_modulus_GPa": 33.4}, "ground_state": {"method": "r²SCAN+rVV10", "program": "dft", "energy_above_hull_meV_per_atom": 9, "band_gap_eV": 1.94, "band_gap_with_spin_orbit_eV": 1.69, "magnetic_order": "none"}, "notes_on_the_results": {"notes": ["With 2% less and more volume (steps of 0.02 in ln V), and the shape and atoms relaxed, the pressure changes by +0.70 and −0.64 GPa, which is a bulk modulus of 33.4 GPa. Each 1% of volume changes a by 0.33%, b by 0.34% and c by 0.33%, and the angles too.", "The r²SCAN+rVV10 gap changes by −40 meV when squeezed and by +38 meV when stretched, so dE/d ln V is 1.96 eV and dE/dP is −58.7 meV per GPa.", "The least direct gap changes by −37 meV when squeezed and by +35 meV when stretched, so its dE/d ln V is 1.80 eV and its dE/dP is −53.9 meV per GPa."]}, "run_times": {"this_property": ["r²SCAN+rVV10 relaxation in a fixed cell, 7 runs (12 atoms, 100 k-points): from 16 s (2 steps) to 27 s (3 steps) on 16 vCPUs (AMD EPYC), summing to 2.4 min.", "r²SCAN+rVV10 single point with band energies, 3 runs (12 atoms, 3×3×3 k-mesh, bands at 31 k-points): 9 to 12 s each on 16 vCPUs (AMD EPYC), summing to 31 s.", "Together these used 47 vCPU-minutes."]}}